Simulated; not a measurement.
{"material": "A free film of tetragonal (P4₂/nmc) ZrO2 with (101) faces, 5 layers of cations thick, at its crystal's own lattice, with 1 × (HCl taken up) on each face of the cell", "series": ["A free film of tetragonal (P4₂/nmc) ZrO2 with (101) faces, 5 layers of cations thick, at its crystal's own lattice, with both faces ended alike. What changes is the ending.", "A free film of a compound in the phase tetragonal (P4₂/nmc) with (101) faces, 5 layers of cations thick, at its crystal's own lattice, with 1 × (HCl taken up) on each face of the cell. What changes is the compound.", "A free film of ZrO2 with faces that come from the fluorite cube's {111}, 5 layers of cations thick, at its crystal's own lattice, with 1 × (HCl taken up) on each face of the cell. What changes is the phase and its face.", "A free film of tetragonal (P4₂/nmc) ZrO2 with (101) faces, 5 layers of cations thick, at its crystal's own lattice, with n × (HCl taken up) on each face of the cell. What changes is the number n."], "method": "Plane-wave PAW DFT in VASP 6.6.1, with static nuclei and a 600 eV cutoff, on a neutral periodic film of Zr20O40Cl2H2 with 14 Å of vacuum and a dipole correction. It was cut from the crystal's r²SCAN+rVV10 structure (indexed on a cell of 3.595, 3.595 and 5.204 Å at 90.0°, 90.0° and 90.0°), with a face of 7.189 × 7.275 Å at 60.4°. Energies are on a 1×2 k-mesh that is shifted off Γ. Levels are on a 2×2 one with Γ, which can miss a band's edge, and so are HSE06's energies, as differences from r²SCAN+rVV10's. One-shot HSE06 is HSE06's energy and levels on r²SCAN+rVV10's orbitals, without self-consistency. There is no vibrational energy, substrate or electrode. The learned potential PET-MAD, with an electrostatic term of ours, relaxed 423 arrangements of a face on 1 cut of the crystal, with the inside held, and then 48 whole films. It also relaxed 2 starts made from the forms that like films take at another thickness or strain, in a smaller cell or in a like compound. With steps from PET-MAD, r²SCAN+rVV10 relaxed 4 structures, and this is the lowest that keeps the phase. The others ended +0.15, +0.17 and +0.21 eV from it. No larger cell was searched, and no other phase unless this film or a like one fell into it. Every atom was free, with no symmetry. The other functionals' values are single points on that structure and on its crystal's. By our own marks, a film keeps its phase if at most a twentieth of its middle layers' bonds break, as few are new, and as vectors they lie within 0.3 Å of the crystal's on average, and keep 40% of the differences between their lengths. A bond that moves by over 1.2 Å counts as broken.", "known_errors": ["We have no measured energy for this sort of ending.", "The crystals' ionisation energies in HSE06, one-shot or self-consistent, against 9 from photoemission on oxides and GaN: 7% off on average (our mark is 10%), and 3 are too large in size; the changes between them are 71% off (mark 50%), and 24 of 27 go the right way. This missed our marks.", "A search with twice the effort, from another seed, found a lower form, by over 0.02 J/m², in 3 of 34 films with an ending or moved ions that keep their phase. The largest gain was 0.09 J/m², or 8% of their mean surface energy.", "The records give the forms so found, but a film with no such start may have missed as much.", "With hydrogen on the faces, the levels depend on which of several nearly tied arrangements is lowest. In 33 of our first 94 watered films with several forms, those within 0.1 eV of each other differed by over 0.5 eV in the vacuum's step, and by up to 1.9 eV, or 30% of an ionisation energy.", "In PBEsol, Quantum ESPRESSO's energies for each area differ from VASP's by 1.1% on average, in 82 of our bare films.", "On average over the 319 of our bare ZrO2 films that had both, one-shot HSE06 differs from self-consistent HSE06 by 0.2% in the energy for each area, +0.05 eV (+0.6%) in the ionisation energy and +0.12 eV (+2.4%) in the gap."], "thickness_at_the_crystal's_density_nm": 1.48, "r²SCAN+rVV10_phase": "Of the 64 bonds that its middle has as cut, it has broken 0, and it has made 0 new. As vectors they lie 0.05 Å from the crystal's, and have 96% of the differences between their lengths. The coordination there is 6.7. So it keeps its phase.", "energies": {"about": "The film's energy over that of its crystal and the gases, for the area of its two faces, so it's their mean. The cell takes up 2 HCl, as free molecules at 0 K.", "surface_energy_J_per_m2": {"r²SCAN+rVV10": 0.727, "r²SCAN": 0.551, "PBEsol": 0.536, "LDA": 0.66, "one-shot HSE06": 0.499, "spread_as_percent_of_the_main_value": 31}, "the_compound's_usual_phase": "monoclinic (P2₁/c)", "the_film's_energy_over_that_phase's_crystal_and_the_gases_meV_per_cation": {"r²SCAN+rVV10": 267.2, "r²SCAN": 236.2, "PBEsol": 230.7, "LDA": 242.0, "one-shot HSE06": 238.1}, "its_own_crystal's_part_of_that_meV_per_cation": {"r²SCAN+rVV10": 60.9, "r²SCAN": 79.8, "PBEsol": 78.7, "LDA": 54.7, "one-shot HSE06": 96.6}, "coverage": "2.20 × (HCl taken up) per nm²", "energy_of_the_change_from_the_bare_film_eV": {"for": "each (HCl taken up)", "r²SCAN+rVV10": -2.083, "r²SCAN": -1.951, "PBEsol": -1.86, "LDA": -2.132, "one-shot HSE06": -1.876, "methods_agree_on_the_sign": "yes"}}, "r²SCAN+rVV10_stress": {"about": "The film's stress beyond its crystal's, as the mean of its two faces. It's positive where a face would shrink, and x is along the cell's first axis.", "surface_stress_N_per_m": {"xx": 2.83, "yy": 3.65, "xy": 0.51}}, "levels_eV": {"the_top's_vacuum_over_the_bottom's": {"r²SCAN+rVV10": 0.01, "r²SCAN": 0.01, "PBEsol": 0.01, "LDA": 0.01}, "about_the_edges": "Against the vacuum beside each face. The film's own edges are its last filled and first empty levels, wherever in the film they lie. The crystal's edges are those of the bulk, placed by the mean potential at the middle layers' cations, so they leave out surface states and confinement.", "the_film's_own_edges": {"r²SCAN+rVV10": {"top": {"ionisation_energy": 7.66, "electron_affinity": 3.41}, "bottom": {"ionisation_energy": 7.65, "electron_affinity": 3.4}, "gap": 4.25}, "one-shot HSE06": {"top": {"ionisation_energy": 8.35, "electron_affinity": 2.92}, "bottom": {"ionisation_energy": 8.34, "electron_affinity": 2.91}, "gap": 5.43}}, "the_crystal's_edges": {"r²SCAN+rVV10": {"top": {"ionisation_energy": 8.15, "electron_affinity": 3.56}, "bottom": {"ionisation_energy": 8.14, "electron_affinity": 3.55}, "gap": 4.59}, "one-shot HSE06": {"top": {"ionisation_energy": 8.86, "electron_affinity": 3.07}, "bottom": {"ionisation_energy": 8.85, "electron_affinity": 3.06}, "gap": 5.79}}, "change_in_the_crystal's_ionisation_energy_from_the_bare_film_as_the_faces'_mean": {"r²SCAN+rVV10": 0.56, "one-shot HSE06": 0.56, "methods_agree_on_the_sign": "yes"}}, "r²SCAN+rVV10_structure": {"about": "Coordinations are Hoppe's effective ones, with their weighted bond lengths. An anion's charge is Bader's, with its hydrogens'. A face's anions are those down to 1.2 Å under its outer layer of cations.", "space_group_within_0.05_A": "P-1", "its_cut_leaves_two_like_faces": true, "the_crystal": {"coordination": 6.7, "bond_A": 2.156, "bader_charge_e": 2.69, "anions": ["8 O on 4 cations at 2.23 Å, -1.34 e"]}, "layers_of_cations_from_the_top": {"coordination": [5.9, 6.7, 6.7, 6.7, 5.9], "bond_A": [2.157, 2.159, 2.161, 2.159, 2.158], "bader_charge_e": [2.66, 2.69, 2.69, 2.69, 2.66]}, "spacings_between_them_A": [2.954, 2.96, 2.959, 2.954], "their_changes_from_the_crystal's_percent": [-0.1, 0.1, 0.1, -0.1], "each_face's_anions_and_any_foreign_ones_inside": {"top": ["1 Cl on 1 cation at 2.45 Å, -0.67 e", "5 O on 3 cations at 2.16 Å, -1.33 e", "2 O on 4 cations at 2.22 Å, -1.34 e", "1 OH on 2 cations at 2.26 Å, -0.72 e"], "bottom": ["1 Cl on 1 cation at 2.45 Å, -0.67 e", "5 O on 3 cations at 2.16 Å, -1.33 e", "2 O on 4 cations at 2.22 Å, -1.34 e", "1 OH on 2 cations at 2.26 Å, -0.72 e"]}, "cell_A": [[7.189, 0.0, 0.0], [3.595, 6.325, 0.0], [0.0, 0.0, 31.1]], "fractional_positions": {"Cl": "0.2745 0.4151 0.7747; 0.6473 0.2384 0.2253", "H": "0.9232 0.6203 0.7547; 0.9996 0.0326 0.2453", "O": "0.8655 0.6489 0.7258; 0.4526 0.6210 0.7123; 0.9649 0.0751 0.7095; 0.4614 0.0638 0.7080; 0.6042 0.2774 0.6707; 0.0975 0.3201 0.6701; 0.1149 0.7144 0.6648; 0.6575 0.7292 0.6586; 0.2638 0.9510 0.6260; 0.7808 0.9569 0.6212; 0.8021 0.3830 0.6166; 0.3059 0.3960 0.6109; 0.9391 0.6108 0.5768; 0.4424 0.6209 0.5752; 0.4677 0.0508 0.5674; 0.9820 0.0501 0.5664; 0.6083 0.2775 0.5284; 0.1118 0.2806 0.5284; 0.1427 0.7085 0.5198; 0.6433 0.7160 0.5183; 0.2788 0.9370 0.4818; 0.7795 0.9444 0.4802; 0.8107 0.3723 0.4717; 0.3139 0.3754 0.4716; 0.9401 0.6029 0.4336; 0.4548 0.6021 0.4327; 0.4799 0.0320 0.4249; 0.9832 0.0422 0.4233; 0.6166 0.2568 0.3893; 0.1203 0.2701 0.3834; 0.1415 0.6961 0.3789; 0.6584 0.7022 0.3741; 0.2646 0.9240 0.3414; 0.8073 0.9386 0.3353; 0.8248 0.3331 0.3300; 0.3185 0.3757 0.3294; 0.4610 0.5895 0.2921; 0.9577 0.5778 0.2906; 0.4696 0.0321 0.2877; 0.0560 0.0048 0.2743", "Zr": "0.3018 0.4185 0.6963; 0.2855 0.9234 0.6910; 0.7807 0.9349 0.6872; 0.7779 0.4331 0.6862; 0.1221 0.7476 0.5969; 0.1238 0.2545 0.5961; 0.6198 0.2539 0.5941; 0.6230 0.7541 0.5938; 0.9609 0.0776 0.5007; 0.4600 0.5780 0.5003; 0.4620 0.0750 0.4997; 0.9612 0.5753 0.4994; 0.2993 0.8989 0.4063; 0.3026 0.3990 0.4060; 0.7986 0.3985 0.4040; 0.8001 0.9053 0.4032; 0.1445 0.2203 0.3139; 0.1418 0.7182 0.3129; 0.6370 0.7298 0.3090; 0.6209 0.2346 0.3037"}}, "run_times": ["a crystal's r²SCAN+rVV10 relaxation in VASP, with steps from PET-MAD, 2 runs (12 atoms): 274 to 305 s each on 16 vCPUs (AMD EPYC).", "a search of the faces with the learned potential PET-MAD, 5 runs (60 to 64 atoms): 182 to 395 s each on 16 vCPUs (AMD EPYC, Intel Xeon).", "a film's r²SCAN+rVV10 relaxation in VASP, with steps from PET-MAD, 6 runs (60 to 64 atoms): 921 to 1,647 s each on 16 vCPUs (AMD EPYC, Intel Xeon).", "relaxations with the learned potential PET-MAD, 4 runs (60 to 64 atoms): 40 to 81 s each on 8 vCPUs (AMD EPYC, Intel Xeon).", "a film's single points in VASP, in r²SCAN+rVV10, r²SCAN, PBEsol and the LDA, with Bader's charges by critic2, 2 runs (60 to 64 atoms): 1,423 to 1,473 s each on 16 vCPUs (AMD EPYC).", "a film's one-shot HSE06 single point in VASP, after one in r²SCAN+rVV10 (64 atoms): 1,028 s on 32 vCPUs (AMD EPYC).", "a crystal's single points in VASP, in r²SCAN+rVV10, r²SCAN, PBEsol and the LDA, with Bader's charges by critic2 (12 atoms): 263 s on 8 vCPUs (AMD EPYC).", "a crystal's one-shot HSE06 single point in VASP, after one in r²SCAN+rVV10, 3 runs (12 atoms): 183 to 312 s each on 8 vCPUs (AMD EPYC).", "a crystal's single points in VASP, in r²SCAN+rVV10, r²SCAN, PBEsol and the LDA, with Bader's charges by critic2, 2 runs (12 atoms): 155 to 179 s each on 16 vCPUs (AMD EPYC).", "a film's one-shot HSE06 single point in VASP, after one in r²SCAN+rVV10 (60 atoms): 1,284 s on 16 vCPUs (AMD EPYC).", "a molecule's r²SCAN+rVV10 relaxation in VASP, and its single points in the other functionals (2 atoms): 239 s on 16 vCPUs (AMD EPYC)."]}